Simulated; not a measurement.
{"material": "amorphous Si₀.₆B₀.₄O₁.₈ on GaN", "family": "amorphous insulators on GaN and silicon carbide", "design": {"channel": "GaN", "host": "Si", "guest": "B", "share": 0.4, "nitrogen": 0}, "what": "one periodic stack of amorphous Si₀.₆B₀.₄O₁.₈ and GaN(0001), with two interfaces", "formula": "Ga120B18H18N120O90Si27", "method": "Quenched from the melt with the learned potential PET-MAD, and partly relaxed in r²SCAN with the channel's inner planes held. The barriers use this stack's line-up, HSE06 edges for the channel, and dielectric-dependent PBE0 edges for the vibrating glass. The channel is two mirrored halves, whose backs are capped with hydrogen and face each other across a gap.", "check_against_measurements": {"summary": "Barriers for holes were compared with 18 photoemission values from three groups, mostly of simple oxides on GaN. A change of insulator within one group's values was 0.63 eV off, against 1.03 eV for predicting no change, but among the metal oxides alone it was hardly better than predicting no change. Barriers for electrons failed the same check (1.6 eV off, no better than no change), and oxynitrides, the interface's own dipole and the other properties are unchecked.", "properties": {"barrier for holes": {"bar": "missed, with an error in a change of 0.63 eV, where 0.5 was allowed and predicting no change gives 1.03", "least_change_taken_as_resolved": "0.65 eV"}}, "failed": {"barrier for electrons": "an error in a change of 1.63 eV, against a bar of 0.50 and 1.60 for predicting no change"}}, "known_limit": "Against 12 measured cases on GaN and SiC, ten of this method's conduction edges were within about 0.8 eV, as often high as low. MgO's was about 3 eV too low, and that of an oxide of Al and Ti 1.5 eV too high. So a change in the barrier for electrons between insulators was no better than predicting none.", "caveats": ["By our own rule, a cell is partly crystallised if its cations' strongest Bragg peak is over half a perfect crystal's. Glassy ones have 0.15 to 0.4 of it, and some lie between.", "The hybrid's gaps of these glasses can miss those of real films by about 2 eV either way. Silica's is 9.9 eV against a measured 8.9 (Afanas'ev and Stesmans, 2000), and MgO's barriers on GaN are 2.3 eV for holes and 0.1 for electrons, against a measured 1.2 and 2.8 (Supardan and colleagues, 2019)."], "against_photoemission": "This very pair wasn't compared. In the check's SiO₂ on GaN, the barrier for holes is within 0.1 eV of the median of 2 series of measurements (whose values span 1.2 eV). This design may miss by another amount.", "quench_ps": 13.8, "partly_crystallised": false, "strongest_bragg_peak_of_the_cations": 0.211, "barriers_ev": {"electrons": 4.093, "holes": 3.148}, "r2scan_gap_at_one_k_point_ev": 2.076, "largest_force_left_ev_angstrom": 0.134, "structure_from_learned_potential": {"lattice_angstrom": [[9.567, 5.524, 0.0], [-9.567, 5.524, 0.0], [0.0, 0.0, 47.519]], "sites_fractional": [["Ga", 0.0034, 0.5037, 0.5898], ["Ga", 0.1779, 0.8514, 0.5895], ["Ga", 0.0009, 0.0056, 0.592], ["Ga", 0.1685, 0.3368, 0.5921], ["Ga", 0.3474, 0.6778, 0.5939], ["Ga", 0.3254, 0.1555, 0.5894], ["Ga", 0.5021, 0.498, 0.5886], ["Ga", 0.6743, 0.8316, 0.5899], ["Ga", 0.5052, 0.0019, 0.5888], ["Ga", 0.6635, 0.3279, 0.5928], ["Ga", 0.8343, 0.6643, 0.588], ["Ga", 0.8358, 0.1631, 0.5891], ["N", 0.1754, 0.6765, 0.5794], ["N", 0.3423, 0.0022, 0.5735], ["N", 0.1671, 0.1706, 0.5771], ["N", 0.3357, 0.5055, 0.5784], ["N", 0.5099, 0.8363, 0.5766], ["N", 0.4962, 0.3248, 0.578], ["N", 0.6699, 0.6639, 0.5748], ["N", 0.836, 0.9973, 0.5753], ["N", 0.6716, 0.1698, 0.5771], ["N", 0.83, 0.495, 0.5772], ["N", 0.002, 0.8356, 0.5784], ["N", 0.0029, 0.3365, 0.5775], ["Ga", 0.1693, 0.6689, 0.5369], ["Ga", 0.3346, 0.0004, 0.5341], ["Ga", 0.1664, 0.1674, 0.5362], ["Ga", 0.3331, 0.5011, 0.5367], ["Ga", 0.5013, 0.8333, 0.536], ["Ga", 0.4997, 0.3314, 0.5363], ["Ga", 0.667, 0.6669, 0.5348], ["Ga", 0.8334, 0.999, 0.5354], ["Ga", 0.6672, 0.1673, 0.536], ["Ga", 0.832, 0.4983, 0.5359], ["Ga", 0.0004, 0.8345, 0.5362], ["Ga", 0.0007, 0.3334, 0.5362], ["N", 0.0, 0.5, 0.5223], ["N", 0.1667, 0.8333, 0.5223], ["N", 0.0, 0.0, 0.5223], ["N", 0.1667, 0.3333, 0.5223], ["N", 0.3333, 0.6667, 0.5223], ["N", 0.3333, 0.1667, 0.5223], ["N", 0.5, 0.5, 0.5223], ["N", 0.6667, 0.8333, 0.5223], ["N", 0.5, 0.0, 0.5223], ["N", 0.6667, 0.3333, 0.5223], ["N", 0.8333, 0.6667, 0.5223], ["N", 0.8333, 0.1667, 0.5223], ["Ga", 0.0, 0.5, 0.4811], ["Ga", 0.1667, 0.8333, 0.4811], ["Ga", 0.0, 0.0, 0.4811], ["Ga", 0.1667, 0.3333, 0.4811], ["Ga", 0.3333, 0.6667, 0.4811], ["Ga", 0.3333, 0.1667, 0.4811], ["Ga", 0.5, 0.5, 0.4811], ["Ga", 0.6667, 0.8333, 0.4811], ["Ga", 0.5, 0.0, 0.4811], ["Ga", 0.6667, 0.3333, 0.4811], ["Ga", 0.8333, 0.6667, 0.4811], ["Ga", 0.8333, 0.1667, 0.4811], ["N", 0.1667, 0.6667, 0.4677], ["N", 0.3333, 1.0, 0.4677], ["N", 0.1667, 0.1667, 0.4677], ["N", 0.3333, 0.5, 0.4677], ["N", 0.5, 0.8333, 0.4677], ["N", 0.5, 0.3333, 0.4677], ["N", 0.6667, 0.6667, 0.4677], ["N", 0.8333, 1.0, 0.4677], ["N", 0.6667, 0.1667, 0.4677], ["N", 0.8333, 0.5, 0.4677], ["N", 0.0, 0.8333, 0.4677], ["N", 1.0, 0.3333, 0.4677], ["Ga", 0.1667, 0.6667, 0.4265], ["Ga", 0.3333, 1.0, 0.4265], ["Ga", 0.1667, 0.1667, 0.4265], ["Ga", 0.3333, 0.5, 0.4265], ["Ga", 0.5, 0.8333, 0.4265], ["Ga", 0.5, 0.3333, 0.4265], ["Ga", 0.6667, 0.6667, 0.4265], ["Ga", 0.8333, 1.0, 0.4265], ["Ga", 0.6667, 0.1667, 0.4265], ["Ga", 0.8333, 0.5, 0.4265], ["Ga", 0.0, 0.8333, 0.4265], ["Ga", 1.0, 0.3333, 0.4265], ["N", 0.0, 0.5, 0.413], ["N", 0.1667, 0.8333, 0.413], ["N", 0.0, 0.0, 0.413], ["N", 0.1667, 0.3333, 0.413], ["N", 0.3333, 0.6667, 0.413], ["N", 0.3333, 0.1667, 0.413], ["N", 0.5, 0.5, 0.413], ["N", 0.6667, 0.8333, 0.413], ["N", 0.5, 0.0, 0.413], ["N", 0.6667, 0.3333, 0.413], ["N", 0.8333, 0.6667, 0.413], ["N", 0.8333, 0.1667, 0.413], ["Ga", 0.0, 0.5, 0.3718], ["Ga", 0.1667, 0.8333, 0.3718], ["Ga", 0.0, 0.0, 0.3718], ["Ga", 0.1667, 0.3333, 0.3718], ["Ga", 0.3333, 0.6667, 0.3718], ["Ga", 0.3333, 0.1667, 0.3718], ["Ga", 0.5, 0.5, 0.3718], ["Ga", 0.6667, 0.8333, 0.3718], ["Ga", 0.5, 0.0, 0.3718], ["Ga", 0.6667, 0.3333, 0.3718], ["Ga", 0.8333, 0.6667, 0.3718], ["Ga", 0.8333, 0.1667, 0.3718], ["N", 0.1667, 0.6667, 0.3584], ["N", 0.3333, 1.0, 0.3584], ["N", 0.1667, 0.1667, 0.3584], ["N", 0.3333, 0.5, 0.3584], ["N", 0.5, 0.8333, 0.3584], ["N", 0.5, 0.3333, 0.3584], ["N", 0.6667, 0.6667, 0.3584], ["N", 0.8333, 1.0, 0.3584], ["N", 0.6667, 0.1667, 0.3584], ["N", 0.8333, 0.5, 0.3584], ["N", 0.0, 0.8333, 0.3584], ["N", 1.0, 0.3333, 0.3584], ["H", 0.3333, 1.0, 0.3369], ["H", 0.1667, 0.1667, 0.3369], ["H", 0.3333, 0.5, 0.3369], ["H", 0.5, 0.8333, 0.3369], ["H", 0.6667, 0.6667, 0.3369], ["H", 0.6667, 0.1667, 0.3369], ["H", 0.8333, 0.5, 0.3369], ["H", 0.0, 0.8333, 0.3369], ["H", 1.0, 0.3333, 0.3369], ["Ga", 0.0009, 0.4956, 0.0019], ["Ga", 0.1617, 0.82, 0.9977], ["Ga", 0.9975, 0.9955, 0.0003], ["Ga", 0.1558, 0.3244, 0.998], ["Ga", 0.3333, 0.6681, 0.0006], ["Ga", 0.3324, 0.1624, 0.0057], ["Ga", 0.4958, 0.498, 0.9984], ["Ga", 0.6675, 0.8295, 0.9973], ["Ga", 0.5148, 0.9991, 0.0002], ["Ga", 0.6661, 0.3353, 0.0012], ["Ga", 0.8341, 0.6657, 0.0062], ["Ga", 0.8225, 0.1571, 0.9998], ["N", 0.1669, 0.6638, 0.0152], ["N", 0.336, 0.9934, 0.0097], ["N", 0.1665, 0.1628, 0.0139], ["N", 0.3251, 0.4941, 0.012], ["N", 0.506, 0.8331, 0.0141], ["N", 0.4957, 0.3326, 0.0138], ["N", 0.6647, 0.6619, 0.0137], ["N", 0.8304, 0.9948, 0.0134], ["N", 0.6638, 0.1703, 0.015], ["N", 0.834, 0.4993, 0.0146], ["N", 0.0023, 0.8321, 0.0141], ["N", 0.9905, 0.3225, 0.0138], ["Ga", 0.1671, 0.6665, 0.055], ["Ga", 0.3336, 0.9972, 0.0543], ["Ga", 0.1654, 0.1669, 0.055], ["Ga", 0.3314, 0.4989, 0.0536], ["Ga", 0.5014, 0.8331, 0.0547], ["Ga", 0.5006, 0.3351, 0.0551], ["Ga", 0.6651, 0.6667, 0.0548], ["Ga", 0.8322, 0.9989, 0.0541], ["Ga", 0.6669, 0.1671, 0.0553], ["Ga", 0.834, 0.4993, 0.0556], ["Ga", 0.0016, 0.8345, 0.0551], ["Ga", 0.9987, 0.3313, 0.0545], ["N", 0.0, 0.5, 0.0681], ["N", 0.1667, 0.8333, 0.0681], ["N", 0.0, 0.0, 0.0681], ["N", 0.1667, 0.3333, 0.0681], ["N", 0.3333, 0.6667, 0.0681], ["N", 0.3333, 0.1667, 0.0681], ["N", 0.5, 0.5, 0.0681], ["N", 0.6667, 0.8333, 0.0681], ["N", 0.5, 0.0, 0.0681], ["N", 0.6667, 0.3333, 0.0681], ["N", 0.8333, 0.6667, 0.0681], ["N", 0.8333, 0.1667, 0.0681], ["Ga", 0.0, 0.5, 0.1093], ["Ga", 0.1667, 0.8333, 0.1093], ["Ga", 0.0, 0.0, 0.1093], ["Ga", 0.1667, 0.3333, 0.1093], ["Ga", 0.3333, 0.6667, 0.1093], ["Ga", 0.3333, 0.1667, 0.1093], ["Ga", 0.5, 0.5, 0.1093], ["Ga", 0.6667, 0.8333, 0.1093], ["Ga", 0.5, 0.0, 0.1093], ["Ga", 0.6667, 0.3333, 0.1093], ["Ga", 0.8333, 0.6667, 0.1093], ["Ga", 0.8333, 0.1667, 0.1093], ["N", 0.1667, 0.6667, 0.1228], ["N", 0.3333, 1.0, 0.1228], ["N", 0.1667, 0.1667, 0.1228], ["N", 0.3333, 0.5, 0.1228], ["N", 0.5, 0.8333, 0.1228], ["N", 0.5, 0.3333, 0.1228], ["N", 0.6667, 0.6667, 0.1228], ["N", 0.8333, 1.0, 0.1228], ["N", 0.6667, 0.1667, 0.1228], ["N", 0.8333, 0.5, 0.1228], ["N", 0.0, 0.8333, 0.1228], ["N", 1.0, 0.3333, 0.1228], ["Ga", 0.1667, 0.6667, 0.164], ["Ga", 0.3333, 1.0, 0.164], ["Ga", 0.1667, 0.1667, 0.164], ["Ga", 0.3333, 0.5, 0.164], ["Ga", 0.5, 0.8333, 0.164], ["Ga", 0.5, 0.3333, 0.164], ["Ga", 0.6667, 0.6667, 0.164], ["Ga", 0.8333, 1.0, 0.164], ["Ga", 0.6667, 0.1667, 0.164], ["Ga", 0.8333, 0.5, 0.164], ["Ga", 0.0, 0.8333, 0.164], ["Ga", 1.0, 0.3333, 0.164], ["N", 0.0, 0.5, 0.1774], ["N", 0.1667, 0.8333, 0.1774], ["N", 0.0, 0.0, 0.1774], ["N", 0.1667, 0.3333, 0.1774], ["N", 0.3333, 0.6667, 0.1774], ["N", 0.3333, 0.1667, 0.1774], ["N", 0.5, 0.5, 0.1774], ["N", 0.6667, 0.8333, 0.1774], ["N", 0.5, 0.0, 0.1774], ["N", 0.6667, 0.3333, 0.1774], ["N", 0.8333, 0.6667, 0.1774], ["N", 0.8333, 0.1667, 0.1774], ["Ga", 0.0, 0.5, 0.2186], ["Ga", 0.1667, 0.8333, 0.2186], ["Ga", 0.0, 0.0, 0.2186], ["Ga", 0.1667, 0.3333, 0.2186], ["Ga", 0.3333, 0.6667, 0.2186], ["Ga", 0.3333, 0.1667, 0.2186], ["Ga", 0.5, 0.5, 0.2186], ["Ga", 0.6667, 0.8333, 0.2186], ["Ga", 0.5, 0.0, 0.2186], ["Ga", 0.6667, 0.3333, 0.2186], ["Ga", 0.8333, 0.6667, 0.2186], ["Ga", 0.8333, 0.1667, 0.2186], ["N", 0.1667, 0.6667, 0.2321], ["N", 0.3333, 1.0, 0.2321], ["N", 0.1667, 0.1667, 0.2321], ["N", 0.3333, 0.5, 0.2321], ["N", 0.5, 0.8333, 0.2321], ["N", 0.5, 0.3333, 0.2321], ["N", 0.6667, 0.6667, 0.2321], ["N", 0.8333, 1.0, 0.2321], ["N", 0.6667, 0.1667, 0.2321], ["N", 0.8333, 0.5, 0.2321], ["N", 0.0, 0.8333, 0.2321], ["N", 1.0, 0.3333, 0.2321], ["H", 0.3333, 1.0, 0.2536], ["H", 0.1667, 0.1667, 0.2536], ["H", 0.3333, 0.5, 0.2536], ["H", 0.5, 0.8333, 0.2536], ["H", 0.6667, 0.6667, 0.2536], ["H", 0.6667, 0.1667, 0.2536], ["H", 0.8333, 0.5, 0.2536], ["H", 0.0, 0.8333, 0.2536], ["H", 1.0, 0.3333, 0.2536], ["O", 0.0743, 0.153, 0.7752], ["B", 0.9762, 0.1182, 0.7548], ["O", 0.4755, 0.1919, 0.7349], ["O", 0.9899, 0.5237, 0.6273], ["O", 0.4818, 0.6234, 0.7122], ["O", 0.9894, 0.0348, 0.6296], ["B", 0.0652, 0.7013, 0.7194], ["Si", 0.5675, 0.3103, 0.7118], ["O", 0.0098, 0.1311, 0.7269], ["O", 0.6993, 0.0669, 0.9684], ["O", 0.2265, 0.6277, 0.8171], ["O", 0.3235, 0.8414, 0.6697], ["O", 0.1208, 0.6154, 0.7227], ["O", 0.4042, 0.7305, 0.6308], ["Si", 0.5564, 0.6525, 0.9415], ["O", 0.2042, 0.6406, 0.9269], ["B", 0.6488, 0.2638, 0.6577], ["Si", 0.491, 0.0477, 0.9054], ["O", 0.3574, 0.7416, 0.9656], ["O", 0.3621, 0.2107, 0.8871], ["O", 0.7168, 0.4102, 0.7277], ["B", 0.9502, 0.6452, 0.8972], ["Si", 0.79, 0.5637, 0.7427], ["O", 0.8217, 0.638, 0.631], ["O", 0.1048, 0.7678, 0.9621], ["O", 0.2248, 0.0162, 0.6688], ["O", 0.6091, 0.0045, 0.9138], ["O", 0.0215, 0.6762, 0.8196], ["O", 0.4894, 0.5125, 0.961], ["O", 0.3831, 0.2435, 0.7843], ["O", 0.1773, 0.4059, 0.7236], ["O", 0.1437, 0.1324, 0.9209], ["O", 0.243, 0.8572, 0.7921], ["O", 0.8215, 0.117, 0.626], ["B", 0.6527, 0.2284, 0.7942], ["O", 0.8132, 0.7127, 0.817], ["B", 0.87, 0.3729, 0.6801], ["O", 0.6936, 0.8565, 0.7299], ["O", 0.4947, 0.6882, 0.7651], ["O", 0.3715, 0.4709, 0.6665], ["Si", 0.648, 0.3006, 0.9345], ["O", 0.5779, 0.9883, 0.756], ["Si", 0.0714, 0.6273, 0.9447], ["O", 0.657, 0.7882, 0.9604], ["Si", 0.7432, 0.1038, 0.9343], ["O", 0.5256, 0.1385, 0.876], ["O", 0.1873, 0.3878, 0.7923], ["O", 0.5504, 0.513, 0.6252], ["Si", 0.5887, 0.6955, 0.7379], ["O", 0.2202, 0.0063, 0.6182], ["O", 0.9414, 0.5956, 0.9237], ["O", 0.8853, 0.1, 0.9286], ["O", 0.1278, 0.2087, 0.8718], ["O", 0.4696, 0.9972, 0.6262], ["Si", 0.7122, 0.0051, 0.7393], ["O", 0.8336, 0.6257, 0.8835], ["O", 0.2767, 0.2426, 0.734], ["B", 0.167, 0.9015, 0.7767], ["B", 0.1297, 0.2653, 0.8466], ["B", 0.702, 0.7328, 0.8172], ["O", 0.9713, 0.4098, 0.8047], ["O", 0.3349, 0.9157, 0.9007], ["B", 0.4387, 0.1867, 0.8672], ["O", 0.647, 0.401, 0.9107], ["O", 0.1459, 0.9721, 0.8787], ["Si", 0.3411, 0.1698, 0.7533], ["Si", 0.0595, 0.4494, 0.7256], ["O", 0.4278, 0.6601, 0.9262], ["Si", 0.5004, 0.5329, 0.6878], ["B", 0.8959, 0.0677, 0.6402], ["Si", 0.7378, 0.0736, 0.6777], ["O", 0.0162, 0.4928, 0.9648], ["O", 0.6473, 0.6399, 0.9161], ["B", 0.5537, 0.7778, 0.7871], ["O", 0.7682, 0.2627, 0.7788], ["Si", 0.6745, 0.5417, 0.8954], ["O", 0.6437, 0.3013, 0.6319], ["B", 0.9054, 0.3609, 0.7795], ["Si", 0.2062, 0.8643, 0.878], ["Si", 0.0299, 0.1233, 0.9436], ["Si", 0.9336, 0.5987, 0.6473], ["Si", 0.9225, 0.6968, 0.7975], ["O", 0.5702, 0.2425, 0.6813], ["O", 0.6514, 0.633, 0.6727], ["O", 0.5687, 0.4867, 0.8685], ["O", 0.9759, 0.3966, 0.7546], ["Si", 0.4481, 0.8747, 0.6474], ["O", 0.0771, 0.7125, 0.8844], ["O", 0.7702, 0.2432, 0.6672], ["O", 0.8409, 0.071, 0.7618], ["O", 0.7712, 0.262, 0.9295], ["Si", 0.1929, 0.1296, 0.8893], ["O", 0.9306, 0.6633, 0.7253], ["B", 0.33, 0.6808, 0.9392], ["O", 0.0552, 0.747, 0.6583], ["O", 0.8413, 0.568, 0.7751], ["Si", 0.1609, 0.2541, 0.7158], ["O", 0.5912, 0.9487, 0.6668], ["O", 0.9939, 0.989, 0.9629], ["O", 0.1253, 0.3872, 0.845], ["O", 0.2334, 0.0074, 0.7582], ["O", 0.2604, 0.8495, 0.847], ["O", 0.4146, 0.1956, 0.8393], ["O", 0.9571, 0.3695, 0.6987], ["O", 0.6611, 0.3684, 0.9647], ["Si", 0.2502, 0.3223, 0.6544], ["O", 0.6077, 0.6763, 0.8388], ["O", 0.5008, 0.1478, 0.9321], ["B", 0.5421, 0.9792, 0.7838], ["O", 0.1313, 0.1958, 0.8227], ["Si", 0.1913, 0.7538, 0.8195], ["O", 0.0961, 0.2638, 0.9626], ["O", 0.7318, 0.095, 0.7112], ["O", 0.1653, 0.3502, 0.6305], ["O", 0.4883, 0.448, 0.8213], ["O", 0.3052, 0.2205, 0.6403], ["Si", 0.4757, 0.3, 0.8128], ["B", 0.5546, 0.5364, 0.8435], ["B", 0.2442, 0.0765, 0.6433], ["O", 0.8579, 0.4869, 0.6731], ["O", 0.6827, 0.803, 0.7961], ["O", 0.6323, 0.3294, 0.8058], ["O", 0.8691, 0.0573, 0.6692], ["O", 0.551, 0.0915, 0.7976], ["O", 0.1646, 0.2383, 0.6824], ["O", 0.6818, 0.6214, 0.7432], ["B", 0.1339, 0.2467, 0.7962], ["O", 0.7064, 0.7974, 0.6266], ["O", 0.1495, 0.8314, 0.7088], ["Si", 0.1309, 0.4602, 0.8148], ["Si", 0.1915, 0.8595, 0.6761], ["Si", 0.6748, 0.6501, 0.6391], ["O", 0.024, 0.8371, 0.7791], ["O", 0.5026, 0.4061, 0.7037], ["O", 0.5022, 0.8575, 0.7981]]}, "structure_after_r2scan": {"lattice_angstrom": [[9.567, 5.524, 0.0], [-9.567, 5.524, 0.0], [0.0, 0.0, 47.519]], "sites_fractional": [["Ga", 0.0033, 0.5063, 0.59], ["Ga", 0.1776, 0.854, 0.5897], ["Ga", 0.0007, 0.0077, 0.5922], ["Ga", 0.1691, 0.3394, 0.5918], ["Ga", 0.3467, 0.6798, 0.5938], ["Ga", 0.326, 0.1583, 0.5895], ["Ga", 0.5028, 0.5006, 0.5887], ["Ga", 0.6744, 0.8339, 0.5897], ["Ga", 0.5042, 0.0031, 0.5887], ["Ga", 0.6638, 0.3297, 0.5926], ["Ga", 0.8345, 0.6665, 0.5881], ["Ga", 0.8357, 0.1656, 0.5892], ["N", 0.1751, 0.679, 0.5795], ["N", 0.3419, 0.0045, 0.5736], ["N", 0.1671, 0.1724, 0.5771], ["N", 0.3369, 0.5081, 0.5784], ["N", 0.5096, 0.838, 0.5766], ["N", 0.497, 0.3276, 0.578], ["N", 0.6706, 0.6661, 0.5749], ["N", 0.8362, 0.9998, 0.5754], ["N", 0.671, 0.171, 0.5771], ["N", 0.8302, 0.4975, 0.5773], ["N", 0.0016, 0.8378, 0.5784], ["N", 0.0029, 0.3389, 0.5776], ["Ga", 0.1694, 0.6691, 0.537], ["Ga", 0.3347, 0.0007, 0.5342], ["Ga", 0.1664, 0.1676, 0.5362], ["Ga", 0.3332, 0.5013, 0.5368], ["Ga", 0.5013, 0.8336, 0.5361], ["Ga", 0.4997, 0.3315, 0.5364], ["Ga", 0.6671, 0.6671, 0.5349], ["Ga", 0.8334, 0.9992, 0.5355], ["Ga", 0.6671, 0.1674, 0.5361], ["Ga", 0.8319, 0.4984, 0.536], ["Ga", 0.0002, 0.8347, 0.5362], ["Ga", 0.0007, 0.3335, 0.5363], ["N", 0.0, 0.5, 0.5223], ["N", 0.1667, 0.8333, 0.5223], ["N", 0.0, 0.0, 0.5223], ["N", 0.1667, 0.3333, 0.5223], ["N", 0.3333, 0.6667, 0.5223], ["N", 0.3333, 0.1667, 0.5223], ["N", 0.5, 0.5, 0.5223], ["N", 0.6667, 0.8333, 0.5223], ["N", 0.5, 0.0, 0.5223], ["N", 0.6667, 0.3333, 0.5223], ["N", 0.8333, 0.6667, 0.5223], ["N", 0.8333, 0.1667, 0.5223], ["Ga", 0.0, 0.5, 0.4811], ["Ga", 0.1667, 0.8333, 0.4811], ["Ga", 0.0, 0.0, 0.4811], ["Ga", 0.1667, 0.3333, 0.4811], ["Ga", 0.3333, 0.6667, 0.4811], ["Ga", 0.3333, 0.1667, 0.4811], ["Ga", 0.5, 0.5, 0.4811], ["Ga", 0.6667, 0.8333, 0.4811], ["Ga", 0.5, 0.0, 0.4811], ["Ga", 0.6667, 0.3333, 0.4811], ["Ga", 0.8333, 0.6667, 0.4811], ["Ga", 0.8333, 0.1667, 0.4811], ["N", 0.1667, 0.6667, 0.4677], ["N", 0.3333, 1.0, 0.4677], ["N", 0.1667, 0.1667, 0.4677], ["N", 0.3333, 0.5, 0.4677], ["N", 0.5, 0.8333, 0.4677], ["N", 0.5, 0.3333, 0.4677], ["N", 0.6667, 0.6667, 0.4677], ["N", 0.8333, 1.0, 0.4677], ["N", 0.6667, 0.1667, 0.4677], ["N", 0.8333, 0.5, 0.4677], ["N", 0.0, 0.8333, 0.4677], ["N", 1.0, 0.3333, 0.4677], ["Ga", 0.1667, 0.6667, 0.4265], ["Ga", 0.3333, 1.0, 0.4265], ["Ga", 0.1667, 0.1667, 0.4265], ["Ga", 0.3333, 0.5, 0.4265], ["Ga", 0.5, 0.8333, 0.4265], ["Ga", 0.5, 0.3333, 0.4265], ["Ga", 0.6667, 0.6667, 0.4265], ["Ga", 0.8333, 1.0, 0.4265], ["Ga", 0.6667, 0.1667, 0.4265], ["Ga", 0.8333, 0.5, 0.4265], ["Ga", 0.0, 0.8333, 0.4265], ["Ga", 1.0, 0.3333, 0.4265], ["N", 0.0, 0.5, 0.413], ["N", 0.1667, 0.8333, 0.413], ["N", 0.0, 0.0, 0.413], ["N", 0.1667, 0.3333, 0.413], ["N", 0.3333, 0.6667, 0.413], ["N", 0.3333, 0.1667, 0.413], ["N", 0.5, 0.5, 0.413], ["N", 0.6667, 0.8333, 0.413], ["N", 0.5, 0.0, 0.413], ["N", 0.6667, 0.3333, 0.413], ["N", 0.8333, 0.6667, 0.413], ["N", 0.8333, 0.1667, 0.413], ["Ga", 0.0, 0.5, 0.3718], ["Ga", 0.1667, 0.8333, 0.3718], ["Ga", 0.0, 0.0, 0.3718], ["Ga", 0.1667, 0.3333, 0.3718], ["Ga", 0.3333, 0.6667, 0.3718], ["Ga", 0.3333, 0.1667, 0.3718], ["Ga", 0.5, 0.5, 0.3718], ["Ga", 0.6667, 0.8333, 0.3718], ["Ga", 0.5, 0.0, 0.3718], ["Ga", 0.6667, 0.3333, 0.3718], ["Ga", 0.8333, 0.6667, 0.3718], ["Ga", 0.8333, 0.1667, 0.3718], ["N", 0.1667, 0.6667, 0.3584], ["N", 0.3333, 1.0, 0.3584], ["N", 0.1667, 0.1667, 0.3584], ["N", 0.3333, 0.5, 0.3584], ["N", 0.5, 0.8333, 0.3584], ["N", 0.5, 0.3333, 0.3584], ["N", 0.6667, 0.6667, 0.3584], ["N", 0.8333, 1.0, 0.3584], ["N", 0.6667, 0.1667, 0.3584], ["N", 0.8333, 0.5, 0.3584], ["N", 0.0, 0.8333, 0.3584], ["N", 1.0, 0.3333, 0.3584], ["H", 0.3333, 1.0, 0.3369], ["H", 0.1667, 0.1667, 0.3369], ["H", 0.3333, 0.5, 0.3369], ["H", 0.5, 0.8333, 0.3369], ["H", 0.6667, 0.6667, 0.3369], ["H", 0.6667, 0.1667, 0.3369], ["H", 0.8333, 0.5, 0.3369], ["H", 0.0, 0.8333, 0.3369], ["H", 1.0, 0.3333, 0.3369], ["Ga", 0.9996, 0.4957, 0.0012], ["Ga", 0.1599, 0.8201, 0.9973], ["Ga", 0.9959, 0.9954, 0.9997], ["Ga", 0.1543, 0.3238, 0.9974], ["Ga", 0.3322, 0.6688, 0.0002], ["Ga", 0.3317, 0.1632, 0.0051], ["Ga", 0.4947, 0.4985, 0.998], ["Ga", 0.6659, 0.8295, 0.9969], ["Ga", 0.5125, 0.9988, 0.9996], ["Ga", 0.6647, 0.335, 0.0007], ["Ga", 0.8329, 0.6654, 0.0052], ["Ga", 0.8203, 0.1567, 0.9993], ["N", 0.1654, 0.6638, 0.0149], ["N", 0.3343, 0.9936, 0.0096], ["N", 0.165, 0.1625, 0.0135], ["N", 0.3236, 0.4941, 0.0117], ["N", 0.505, 0.8337, 0.0138], ["N", 0.4953, 0.3334, 0.0135], ["N", 0.664, 0.6622, 0.0134], ["N", 0.8289, 0.9948, 0.0131], ["N", 0.662, 0.1697, 0.0147], ["N", 0.8329, 0.4992, 0.0142], ["N", 0.0007, 0.8321, 0.0137], ["N", 0.9895, 0.3226, 0.0132], ["Ga", 0.167, 0.6664, 0.0547], ["Ga", 0.3337, 0.9971, 0.0541], ["Ga", 0.1652, 0.167, 0.0547], ["Ga", 0.3312, 0.4989, 0.0533], ["Ga", 0.5014, 0.8332, 0.0544], ["Ga", 0.5006, 0.3352, 0.0548], ["Ga", 0.6651, 0.6668, 0.0545], ["Ga", 0.832, 0.9989, 0.0538], ["Ga", 0.6668, 0.1671, 0.055], ["Ga", 0.834, 0.4993, 0.0552], ["Ga", 0.0014, 0.8345, 0.0548], ["Ga", 0.9985, 0.3312, 0.054], ["N", 0.0, 0.5, 0.0681], ["N", 0.1667, 0.8333, 0.0681], ["N", 0.0, 0.0, 0.0681], ["N", 0.1667, 0.3333, 0.0681], ["N", 0.3333, 0.6667, 0.0681], ["N", 0.3333, 0.1667, 0.0681], ["N", 0.5, 0.5, 0.0681], ["N", 0.6667, 0.8333, 0.0681], ["N", 0.5, 0.0, 0.0681], ["N", 0.6667, 0.3333, 0.0681], ["N", 0.8333, 0.6667, 0.0681], ["N", 0.8333, 0.1667, 0.0681], ["Ga", 0.0, 0.5, 0.1093], ["Ga", 0.1667, 0.8333, 0.1093], ["Ga", 0.0, 0.0, 0.1093], ["Ga", 0.1667, 0.3333, 0.1093], ["Ga", 0.3333, 0.6667, 0.1093], ["Ga", 0.3333, 0.1667, 0.1093], ["Ga", 0.5, 0.5, 0.1093], ["Ga", 0.6667, 0.8333, 0.1093], ["Ga", 0.5, 0.0, 0.1093], ["Ga", 0.6667, 0.3333, 0.1093], ["Ga", 0.8333, 0.6667, 0.1093], ["Ga", 0.8333, 0.1667, 0.1093], ["N", 0.1667, 0.6667, 0.1228], ["N", 0.3333, 1.0, 0.1228], ["N", 0.1667, 0.1667, 0.1228], ["N", 0.3333, 0.5, 0.1228], ["N", 0.5, 0.8333, 0.1228], ["N", 0.5, 0.3333, 0.1228], ["N", 0.6667, 0.6667, 0.1228], ["N", 0.8333, 1.0, 0.1228], ["N", 0.6667, 0.1667, 0.1228], ["N", 0.8333, 0.5, 0.1228], ["N", 0.0, 0.8333, 0.1228], ["N", 1.0, 0.3333, 0.1228], ["Ga", 0.1667, 0.6667, 0.164], ["Ga", 0.3333, 1.0, 0.164], ["Ga", 0.1667, 0.1667, 0.164], ["Ga", 0.3333, 0.5, 0.164], ["Ga", 0.5, 0.8333, 0.164], ["Ga", 0.5, 0.3333, 0.164], ["Ga", 0.6667, 0.6667, 0.164], ["Ga", 0.8333, 1.0, 0.164], ["Ga", 0.6667, 0.1667, 0.164], ["Ga", 0.8333, 0.5, 0.164], ["Ga", 0.0, 0.8333, 0.164], ["Ga", 1.0, 0.3333, 0.164], ["N", 0.0, 0.5, 0.1774], ["N", 0.1667, 0.8333, 0.1774], ["N", 0.0, 0.0, 0.1774], ["N", 0.1667, 0.3333, 0.1774], ["N", 0.3333, 0.6667, 0.1774], ["N", 0.3333, 0.1667, 0.1774], ["N", 0.5, 0.5, 0.1774], ["N", 0.6667, 0.8333, 0.1774], ["N", 0.5, 0.0, 0.1774], ["N", 0.6667, 0.3333, 0.1774], ["N", 0.8333, 0.6667, 0.1774], ["N", 0.8333, 0.1667, 0.1774], ["Ga", 0.0, 0.5, 0.2186], ["Ga", 0.1667, 0.8333, 0.2186], ["Ga", 0.0, 0.0, 0.2186], ["Ga", 0.1667, 0.3333, 0.2186], ["Ga", 0.3333, 0.6667, 0.2186], ["Ga", 0.3333, 0.1667, 0.2186], ["Ga", 0.5, 0.5, 0.2186], ["Ga", 0.6667, 0.8333, 0.2186], ["Ga", 0.5, 0.0, 0.2186], ["Ga", 0.6667, 0.3333, 0.2186], ["Ga", 0.8333, 0.6667, 0.2186], ["Ga", 0.8333, 0.1667, 0.2186], ["N", 0.1667, 0.6667, 0.2321], ["N", 0.3333, 1.0, 0.2321], ["N", 0.1667, 0.1667, 0.2321], ["N", 0.3333, 0.5, 0.2321], ["N", 0.5, 0.8333, 0.2321], ["N", 0.5, 0.3333, 0.2321], ["N", 0.6667, 0.6667, 0.2321], ["N", 0.8333, 1.0, 0.2321], ["N", 0.6667, 0.1667, 0.2321], ["N", 0.8333, 0.5, 0.2321], ["N", 0.0, 0.8333, 0.2321], ["N", 1.0, 0.3333, 0.2321], ["H", 0.3333, 1.0, 0.2536], ["H", 0.1667, 0.1667, 0.2536], ["H", 0.3333, 0.5, 0.2536], ["H", 0.5, 0.8333, 0.2536], ["H", 0.6667, 0.6667, 0.2536], ["H", 0.6667, 0.1667, 0.2536], ["H", 0.8333, 0.5, 0.2536], ["H", 0.0, 0.8333, 0.2536], ["H", 1.0, 0.3333, 0.2536], ["O", 0.07, 0.1538, 0.7746], ["B", 0.9716, 0.1199, 0.7543], ["O", 0.4723, 0.1981, 0.7348], ["O", 0.9885, 0.5279, 0.6275], ["O", 0.4775, 0.6285, 0.7123], ["O", 0.9878, 0.0371, 0.6298], ["B", 0.0609, 0.706, 0.7193], ["Si", 0.5648, 0.3164, 0.7117], ["O", 0.0054, 0.1348, 0.7264], ["O", 0.6972, 0.0686, 0.9676], ["O", 0.2236, 0.6287, 0.816], ["O", 0.3209, 0.8452, 0.6698], ["O", 0.1157, 0.6195, 0.7227], ["O", 0.4014, 0.7331, 0.6308], ["Si", 0.5525, 0.6524, 0.9411], ["O", 0.2008, 0.6422, 0.9263], ["B", 0.6467, 0.268, 0.6577], ["Si", 0.4886, 0.0492, 0.9044], ["O", 0.3535, 0.7406, 0.9652], ["O", 0.359, 0.2119, 0.8867], ["O", 0.7141, 0.4168, 0.7275], ["B", 0.9476, 0.6488, 0.8965], ["Si", 0.7868, 0.5701, 0.7425], ["O", 0.8204, 0.642, 0.6313], ["O", 0.1021, 0.7689, 0.9617], ["O", 0.2231, 0.0207, 0.6689], ["O", 0.6066, 0.0058, 0.9128], ["O", 0.0202, 0.68, 0.8189], ["O", 0.4858, 0.5126, 0.9606], ["O", 0.3786, 0.2489, 0.7841], ["O", 0.1733, 0.4103, 0.7235], ["O", 0.1397, 0.1316, 0.9202], ["O", 0.2413, 0.8596, 0.7913], ["O", 0.8212, 0.1209, 0.6261], ["B", 0.6479, 0.2341, 0.7939], ["O", 0.8123, 0.7186, 0.8168], ["B", 0.8666, 0.3765, 0.6802], ["O", 0.6884, 0.8608, 0.7299], ["O", 0.4911, 0.6936, 0.7654], ["O", 0.3697, 0.4765, 0.6664], ["Si", 0.6456, 0.3013, 0.9338], ["O", 0.5738, 0.9933, 0.756], ["Si", 0.0679, 0.629, 0.944], ["O", 0.6531, 0.7884, 0.9599], ["Si", 0.7402, 0.1041, 0.9335], ["O", 0.5232, 0.141, 0.8752], ["O", 0.1825, 0.3883, 0.7914], ["O", 0.5498, 0.5181, 0.6254], ["Si", 0.5839, 0.7001, 0.7381], ["O", 0.22, 0.0103, 0.6183], ["O", 0.9388, 0.5986, 0.923], ["O", 0.8818, 0.0998, 0.9278], ["O", 0.1259, 0.2101, 0.8711], ["O", 0.4671, 0.9991, 0.6259], ["Si", 0.7077, 0.0096, 0.7392], ["O", 0.8305, 0.6285, 0.8829], ["O", 0.2724, 0.2472, 0.7338], ["B", 0.1657, 0.9064, 0.7765], ["B", 0.1287, 0.2669, 0.8459], ["B", 0.701, 0.7389, 0.8173], ["O", 0.9678, 0.4111, 0.8044], ["O", 0.3325, 0.9174, 0.8997], ["B", 0.4363, 0.19, 0.8667], ["O", 0.6446, 0.4023, 0.91], ["O", 0.1439, 0.9739, 0.8776], ["Si", 0.3376, 0.1752, 0.7531], ["Si", 0.0555, 0.4537, 0.7256], ["O", 0.424, 0.6602, 0.9257], ["Si", 0.4977, 0.5389, 0.6879], ["B", 0.8947, 0.0709, 0.6405], ["Si", 0.7347, 0.0769, 0.6777], ["O", 0.0125, 0.4939, 0.964], ["O", 0.6438, 0.6408, 0.9157], ["B", 0.5508, 0.7835, 0.7874], ["O", 0.7629, 0.2675, 0.7784], ["Si", 0.6717, 0.5433, 0.8949], ["O", 0.6429, 0.3049, 0.6318], ["B", 0.9008, 0.3635, 0.7793], ["Si", 0.2039, 0.866, 0.877], ["Si", 0.0262, 0.1223, 0.9428], ["Si", 0.932, 0.6027, 0.6475], ["Si", 0.9209, 0.7022, 0.7971], ["O", 0.568, 0.2483, 0.6813], ["O", 0.6492, 0.6389, 0.673], ["O", 0.5663, 0.4895, 0.8681], ["O", 0.9714, 0.4001, 0.7544], ["Si", 0.4452, 0.8773, 0.6474], ["O", 0.0743, 0.7151, 0.8836], ["O", 0.7673, 0.2467, 0.6672], ["O", 0.837, 0.0752, 0.7615], ["O", 0.7684, 0.2622, 0.9286], ["Si", 0.19, 0.1307, 0.8886], ["O", 0.9267, 0.6693, 0.725], ["B", 0.326, 0.6803, 0.9388], ["O", 0.0534, 0.7512, 0.6584], ["O", 0.839, 0.5739, 0.7748], ["Si", 0.1567, 0.2586, 0.7157], ["O", 0.5884, 0.9518, 0.6668], ["O", 0.9899, 0.9881, 0.9622], ["O", 0.1241, 0.3887, 0.8443], ["O", 0.2315, 0.0125, 0.7579], ["O", 0.2588, 0.8511, 0.8462], ["O", 0.4115, 0.2001, 0.8389], ["O", 0.9536, 0.3733, 0.6987], ["O", 0.6589, 0.3678, 0.9642], ["Si", 0.2489, 0.3272, 0.6544], ["O", 0.6067, 0.6814, 0.8388], ["O", 0.4985, 0.1487, 0.9312], ["B", 0.5383, 0.9848, 0.7838], ["O", 0.1303, 0.1972, 0.822], ["Si", 0.1898, 0.7558, 0.8186], ["O", 0.0934, 0.2627, 0.962], ["O", 0.7277, 0.0989, 0.7111], ["O", 0.165, 0.3542, 0.6301], ["O", 0.4848, 0.4536, 0.8211], ["O", 0.3041, 0.2253, 0.6403], ["Si", 0.4714, 0.3054, 0.8125], ["B", 0.5529, 0.5413, 0.8433], ["B", 0.2431, 0.0811, 0.6434], ["O", 0.8551, 0.4905, 0.6732], ["O", 0.6802, 0.8087, 0.7962], ["O", 0.6278, 0.3357, 0.8053], ["O", 0.8663, 0.0604, 0.6694], ["O", 0.546, 0.0973, 0.7974], ["O", 0.162, 0.2435, 0.6822], ["O", 0.6776, 0.6266, 0.7432], ["B", 0.1301, 0.2475, 0.7956], ["O", 0.7057, 0.802, 0.6266], ["O", 0.1467, 0.8362, 0.7088], ["Si", 0.1276, 0.4611, 0.8141], ["Si", 0.1894, 0.8639, 0.6762], ["Si", 0.6739, 0.6552, 0.6394], ["O", 0.0229, 0.8422, 0.7788], ["O", 0.4999, 0.412, 0.7037], ["O", 0.4997, 0.8641, 0.7983]]}, "definitions": "The barrier for holes is the channel's valence edge less the insulator's, and that for electrons is the insulator's conduction edge less the channel's. By our own rule, the glass's valence edge passes over one filled level for every 20 anions, which in oxides usually puts it 0.2 to 0.7 eV under the highest, and with nitrogen can put it further. Its conduction edge passes over up to as many empty levels that are spread over fewer than ten atoms.", "run_times": ["r²SCAN and HSE06 on the channel's crystal (4 atoms): 11 s on 16 vCPUs (Intel Xeon).", "melt, quench and vibrations of the glass with PET-MAD, 6 runs (126 atoms): 2,717 to 3,313 s each on 4 vCPUs (AMD EPYC).", "r²SCAN relaxation of the glass in the DFT code, 6 runs (126 atoms): 132 to 753 s each on 16 vCPUs (AMD EPYC, Intel Xeon).", "levels of the glass in the DFT code, once with HSE06 and twice with dielectric-dependent PBE0, 6 runs (126 atoms): 256 to 640 s each on 16 vCPUs (AMD EPYC, Intel Xeon).", "melt and quench of the insulator on the channel with PET-MAD, 10 runs (303 atoms): 799 to 2,002 s each on 16 vCPUs (AMD EPYC, Intel Xeon).", "r²SCAN relaxation of the stack in the DFT code, 10 runs (393 atoms): 283 to 807 s each on 16 vCPUs (AMD EPYC)."]}